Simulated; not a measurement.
{"material": "amorphous SiO₂/largely crystalline HfO₂ with an oxide layer of 75% Tb and 25% Y", "family": "dipole layers between amorphous silica and largely crystalline hafnia", "design": {"dopant": "Tb", "codopant": "Y", "share": 25}, "added_cations_1e14_per_cm2": {"Tb": 5.44, "Y": 1.81}, "method": "Learned potentials made this structure. NEP89 quenched the two films, and PET-MAD relaxed them, and then, with every mass set to 25 u, melted the middle of the stack at 5000 K, held it at 3200 K for 4.5 ps, cooled it to 1400 K in 9 ps and then to 100 K, and relaxed it. r²SCAN in our DFT code at 500 eV (PAW, Γ point, dipole correction) then relaxed it for up to 12 steps, towards 0.12 eV/Å. Atoms tagged 0 stayed where the potentials put them, and those tagged 2 moved as one body. The undoped stacks' and crystalline oxides' values were calculated beforehand in our DFT code, with the same PAW files. A threshold shift is the vacuum step of a blank, which is the same stack with a layer of HfO₂, less this stack's. The learned potential is poor for open 4f shells, so it melted Y in place of Tb, and only the DFT relaxation tells the two apart. There Tb is trivalent, with its 4f electrons held in the core, so their levels are left out of the gap.", "check_against_measurements": "This method missed its check: for six elements, differences between mean shifts were 0.32 V off, where 0.25 was allowed and predicting no change gives 0.44. That supports a large change's direction, and not its size. The other quantities are unchecked. No measured shift was compared for Tb. Measured with Y alone, in other stacks: −0.14 V for 0.1 nm of its oxide, and −0.22 V for 0.7 nm (Zheng et al., IEEE Transactions on Electron Devices, 2022).", "limits": "There is no silicon channel, gate metal or fixed charge, and the layer was put at the interface by hand. The potentials have no explicit long-range electrostatics. PET-MAD's energies favour large dipoles more than r²SCAN's do, so it probably exaggerates differences between layers. The slab's free faces can set its gap. The melt's height is fixed by an assumed volume for each oxide, which the added thickness mostly repeats.", "note": "This is one small glass. Its step scatters from glass to glass by 0.6 to 1.2 V, depending on the layer, so only the mean of many is a prediction. A state's shares are as our DFT code divides it among the atoms, and another division would give other shares.", "caution": "Some of these results are doubtful; see the notes after them.", "zero_of_the_shifts": "The blank only adds HfO₂ to HfO₂, which should shift nothing, yet its vacuum step lies 0.26 ± 0.05 V from that of the stack with no layer, for an unknown cause. So the zero of these shifts is unsure by about that much, and those from the blank were mostly more negative than the measured ones.", "threshold_shift_of_all_cells_V": {"mean": -0.45, "standard_error": 0.07, "cells": 126, "mean_from_the_stack_with_no_layer": -0.193}, "r2SCAN": {"vacuum_step_hafnia_less_silica_eV": -1.851, "slab_gap_eV": 3.936, "highest_filled_state_shares": {"O": 0.93, "Si": 0.01, "Hf": 0.02, "Tb": 0.03, "Y": 0.01}, "lowest_empty_state_shares": {"O": 0.39, "Si": 0.0, "Hf": 0.61, "Tb": 0.0, "Y": 0.0}, "threshold_shift_V": 0.485, "largest_force_left_eV_per_angstrom": 0.087, "dopants": {"Tb": {"effective_coordination_number": 5.14, "oxygen_bond_angstrom": 2.266, "share_of_its_oxygens_on_Si": 0.39, "share_of_its_oxygens_on_Hf": 0.57}, "Y": {"effective_coordination_number": 5.9, "oxygen_bond_angstrom": 2.273, "share_of_its_oxygens_on_Si": 0.31, "share_of_its_oxygens_on_Hf": 0.77}}, "Si_O_Si_bridges": 43, "oxygens_on_one_Si": 10, "O_O_bonds": 0}, "structure_from_the_learned_potentials": {"cell_angstrom": [10.5, 10.5, 29.0], "elements": "O O O O O Si Si O Si Si Si Si O O O O O O Si O O O Si O Si Si O Si Si O O O O O O Si O O O O Si O O O O Si Si Si O O O Si Si Si O O O O O O O Si O O O Si O O Si Si O O Hf O O O Hf Hf O O O O Hf O O Hf O O Hf O Hf O O O Hf O O O O O Hf Hf O O O O O O O Hf O O O O O O O Hf Hf Hf Hf O O O O O Hf O O Hf Hf O O Hf Hf O O Hf Hf O Hf Hf O O O Tb O O Tb O O O Y O Tb O Tb Tb O O Y O O Tb", "tags": "00011101110100101100001110110011101000110001010010101100001001111000111112211211212111211122221112222112222221121112112221112222221211211211122111111111111111111111", "positions_angstrom": [[0.65, 7.372, 8.638], [7.923, 1.244, 8.867], [8.606, 9.774, 5.854], [1.013, 1.561, 11.276], [9.655, 2.768, 9.894], [7.867, 6.79, 10.023], [7.054, 9.508, 6.297], [6.507, 7.121, 10.883], [8.193, 2.805, 9.261], [4.055, 3.06, 12.067], [3.577, 5.791, 7.229], [5.815, 7.844, 12.147], [9.646, 9.429, 8.162], [1.666, 3.479, 5.302], [8.735, 5.567, 10.671], [0.365, 2.667, 7.4], [9.213, 4.951, 15.517], [9.617, 6.391, 13.129], [6.63, 6.561, 7.032], [2.725, 1.775, 6.924], [2.504, 6.864, 6.63], [7.392, 6.573, 8.477], [4.549, 0.122, 11.13], [9.577, 2.258, 15.873], [8.614, 3.613, 16.175], [6.426, 0.661, 8.604], [5.481, 0.498, 9.876], [9.192, 5.153, 12.216], [10.016, 9.482, 6.594], [9.395, 3.806, 5.529], [10.317, 3.902, 12.177], [7.848, 4.449, 12.79], [1.674, 0.299, 15.172], [0.58, 0.2, 6.411], [7.239, 1.868, 12.929], [1.262, 1.297, 7.413], [8.175, 3.65, 7.842], [7.003, 2.709, 5.603], [7.155, 3.209, 10.485], [3.838, 3.79, 10.621], [0.353, 3.848, 6.254], [1.536, 0.612, 8.842], [5.041, 6.431, 7.321], [4.453, 1.44, 12.08], [3.737, 4.37, 6.483], [2.785, 6.964, 12.645], [5.783, 1.675, 5.912], [3.136, 2.977, 5.918], [7.043, 3.096, 16.162], [4.432, 2.27, 5.185], [3.022, 10.308, 10.735], [7.929, 3.869, 6.256], [2.71, 4.891, 10.173], [1.51, 0.235, 10.396], [6.676, 9.743, 7.87], [6.801, 7.912, 6.127], [5.627, 1.62, 7.547], [6.175, 0.134, 5.47], [2.61, 6.094, 11.265], [0.434, 5.36, 6.87], [0.163, 8.031, 6.177], [10.233, 8.541, 9.376], [0.529, 9.445, 10.471], [2.814, 3.228, 13.044], [8.909, 8.018, 10.131], [0.928, 6.899, 7.083], [2.892, 5.455, 8.66], [7.207, 5.324, 6.145], [6.98, 3.231, 12.147], [0.362, 3.047, 10.89], [1.361, 4.015, 10.1], [2.136, 6.298, 13.983], [1.496, 10.386, 19.687], [1.618, 0.064, 21.802], [10.362, 8.169, 23.812], [6.937, 6.54, 20.13], [7.02, 7.787, 18.183], [3.366, 1.481, 22.285], [6.807, 7.762, 16.206], [1.816, 8.621, 18.668], [6.867, 0.111, 23.757], [3.335, 0.798, 20.163], [10.364, 6.729, 22.288], [3.717, 2.314, 15.758], [8.689, 3.845, 17.853], [8.687, 5.137, 19.651], [5.114, 7.844, 21.998], [4.351, 9.21, 18.325], [3.28, 7.394, 17.864], [5.258, 9.343, 11.82], [5.115, 9.317, 23.387], [8.626, 5.316, 21.803], [3.365, 0.112, 23.758], [8.612, 7.842, 22.001], [8.933, 0.197, 16.144], [3.379, 6.209, 20.004], [10.211, 9.214, 19.826], [6.861, 8.17, 23.815], [5.114, 2.595, 21.995], [6.866, 5.36, 23.757], [5.115, 4.067, 23.386], [1.502, 5.172, 19.751], [8.649, 6.595, 18.204], [10.368, 5.361, 23.762], [3.365, 5.362, 23.76], [3.366, 8.172, 23.813], [8.626, 0.064, 21.803], [1.617, 5.314, 21.803], [10.367, 0.11, 23.76], [10.4, 7.792, 18.32], [1.53, 0.83, 17.95], [8.615, 2.593, 22.0], [1.33, 6.226, 18.03], [10.358, 6.546, 20.14], [5.284, 1.255, 17.984], [1.614, 7.842, 22.002], [6.778, 7.907, 13.44], [3.382, 3.737, 17.144], [3.363, 6.732, 22.287], [6.862, 6.731, 22.288], [1.615, 9.317, 23.388], [1.4, 3.573, 16.341], [6.864, 1.312, 20.109], [5.085, 3.907, 18.265], [5.12, 0.068, 21.802], [10.367, 2.92, 23.81], [8.615, 9.316, 23.387], [6.863, 2.921, 23.811], [1.618, 2.592, 21.998], [1.617, 4.066, 23.387], [8.617, 10.445, 19.616], [3.367, 2.92, 23.812], [6.992, 4.006, 19.816], [5.324, 5.336, 19.681], [6.864, 1.483, 22.287], [10.344, 4.008, 19.817], [8.551, 1.268, 18.096], [8.618, 4.066, 23.387], [5.154, 0.06, 19.585], [5.258, 6.734, 18.215], [6.81, 2.589, 18.319], [10.366, 1.479, 22.286], [5.116, 5.317, 21.801], [6.879, 9.301, 19.521], [9.528, 9.409, 14.734], [3.4, 0.164, 16.648], [8.827, 9.208, 17.706], [4.687, 10.29, 14.935], [5.875, 1.618, 14.61], [3.33, 5.621, 16.629], [2.293, 3.588, 18.846], [5.452, 3.68, 12.635], [0.184, 2.539, 18.191], [10.399, 1.222, 20.115], [8.559, 7.358, 14.788], [3.076, 8.335, 16.093], [1.222, 8.81, 14.574], [1.654, 2.305, 14.567], [4.479, 7.096, 12.827], [7.174, 0.298, 15.654], [5.092, 8.261, 14.942], [0.07, 7.536, 16.189], [2.22, 8.46, 12.699], [1.046, 5.647, 15.716]]}, "structure_after_r2SCAN": {"cell_angstrom": [10.5, 10.5, 29.0], "elements": "O O O O O Si Si O Si Si Si Si O O O O O O Si O O O Si O Si Si O Si Si O O O O O O Si O O O O Si O O O O Si Si Si O O O Si Si Si O O O O O O O Si O O O Si O O Si Si O O Hf O O O Hf Hf O O O O Hf O O Hf O O Hf O Hf O O O Hf O O O O O Hf Hf O O O O O O O Hf O O O O O O O Hf Hf Hf Hf O O O O O Hf O O Hf Hf O O Hf Hf O O Hf Hf O Hf Hf O O O Tb O O Tb O O O Y O Tb O Tb Tb O O Y O O Tb", "tags": "00011101110100101100001110110011101000110001010010101100001001111000111112211211212111211122221112222112222221121112112221112222221211211211122111111111111111111111", "positions_angstrom": [[0.65, 7.372, 8.638], [7.923, 1.244, 8.867], [8.606, 9.774, 5.854], [1.02, 1.478, 11.313], [9.672, 2.693, 9.875], [7.945, 6.732, 9.981], [7.054, 9.508, 6.297], [6.571, 6.982, 10.812], [8.212, 2.797, 9.237], [4.141, 2.984, 11.998], [3.577, 5.791, 7.229], [5.894, 7.768, 12.025], [9.646, 9.429, 8.162], [1.666, 3.479, 5.302], [8.869, 5.513, 10.558], [0.365, 2.667, 7.4], [9.358, 4.658, 15.202], [9.838, 6.312, 12.987], [6.63, 6.561, 7.032], [2.725, 1.775, 6.924], [2.504, 6.864, 6.63], [7.392, 6.573, 8.477], [4.59, 0.068, 11.109], [9.722, 1.977, 15.531], [8.751, 3.326, 15.857], [6.426, 0.661, 8.604], [5.483, 0.54, 9.871], [9.31, 5.097, 12.102], [10.016, 9.482, 6.594], [9.395, 3.806, 5.529], [10.402, 3.831, 12.112], [7.921, 4.482, 12.685], [1.822, 0.042, 14.825], [0.58, 0.2, 6.411], [7.376, 1.858, 12.763], [1.262, 1.297, 7.413], [8.175, 3.65, 7.842], [7.003, 2.709, 5.603], [7.172, 3.271, 10.412], [3.937, 3.6, 10.492], [0.353, 3.848, 6.254], [1.536, 0.612, 8.842], [5.041, 6.431, 7.321], [4.544, 1.346, 12.137], [3.737, 4.37, 6.483], [2.898, 6.837, 12.451], [5.783, 1.675, 5.912], [3.136, 2.977, 5.918], [7.18, 2.819, 15.862], [4.432, 2.27, 5.185], [3.057, 10.318, 10.716], [7.929, 3.869, 6.256], [2.789, 4.7, 10.083], [1.536, 0.192, 10.381], [6.676, 9.743, 7.87], [6.801, 7.912, 6.127], [5.627, 1.62, 7.547], [6.175, 0.134, 5.47], [2.692, 5.857, 11.192], [0.434, 5.36, 6.87], [0.163, 8.031, 6.177], [10.237, 8.534, 9.367], [0.543, 9.424, 10.461], [2.854, 3.193, 12.898], [8.932, 7.994, 10.137], [0.928, 6.899, 7.083], [2.892, 5.455, 8.66], [7.207, 5.324, 6.145], [7.05, 3.245, 12.067], [0.405, 2.951, 10.832], [1.446, 3.817, 9.992], [2.287, 6.255, 13.83], [1.611, 10.059, 19.373], [1.756, -0.289, 21.47], [10.5, 7.816, 23.48], [7.066, 6.195, 19.812], [7.126, 7.468, 17.956], [3.503, 1.128, 21.954], [6.887, 7.472, 16.003], [1.952, 8.273, 18.449], [7.005, -0.242, 23.425], [3.464, 0.476, 19.819], [10.501, 6.376, 21.957], [3.849, 2.018, 15.442], [8.858, 3.553, 17.522], [8.83, 4.808, 19.313], [5.252, 7.491, 21.666], [4.518, 8.857, 18.041], [3.396, 7.072, 17.601], [5.329, 9.252, 11.675], [5.253, 8.964, 23.055], [8.764, 4.962, 21.471], [3.502, -0.242, 23.426], [8.749, 7.488, 21.669], [9.046, -0.056, 15.871], [3.505, 5.871, 19.686], [10.326, 8.897, 19.532], [6.999, 7.817, 23.483], [5.252, 2.242, 21.663], [7.004, 5.007, 23.426], [5.253, 3.714, 23.054], [1.636, 4.842, 19.418], [8.774, 6.296, 17.897], [10.505, 5.007, 23.43], [3.503, 5.009, 23.428], [3.503, 7.818, 23.481], [8.764, -0.289, 21.471], [1.755, 4.961, 21.471], [10.505, -0.244, 23.428], [10.518, 7.486, 18.032], [1.582, 0.457, 17.615], [8.753, 2.24, 21.668], [1.443, 5.906, 17.704], [10.494, 6.209, 19.821], [5.444, 0.912, 17.641], [1.752, 7.489, 21.67], [6.861, 7.804, 13.305], [3.5, 3.458, 16.785], [3.501, 6.379, 21.955], [7.0, 6.378, 21.957], [1.753, 8.964, 23.056], [1.518, 3.281, 16.042], [6.998, 1.002, 19.78], [5.188, 3.557, 17.947], [5.257, -0.285, 21.47], [10.504, 2.567, 23.478], [8.753, 8.962, 23.056], [7.001, 2.568, 23.479], [1.755, 2.239, 21.666], [1.755, 3.713, 23.055], [8.752, 10.146, 19.292], [3.505, 2.567, 23.48], [7.131, 3.685, 19.466], [5.45, 4.982, 19.349], [7.002, 1.13, 21.955], [10.485, 3.681, 19.505], [8.696, 0.994, 17.784], [8.756, 3.713, 23.055], [5.292, -0.259, 19.255], [5.379, 6.385, 17.92], [6.93, 2.273, 17.985], [10.504, 1.126, 21.954], [5.254, 4.964, 21.469], [7.017, 8.991, 19.264], [9.642, 9.176, 14.467], [3.502, -0.124, 16.346], [8.94, 8.926, 17.423], [4.82, 9.928, 14.685], [5.945, 1.336, 14.359], [3.476, 5.346, 16.312], [2.428, 3.274, 18.504], [5.516, 3.64, 12.566], [0.331, 2.234, 17.872], [10.53, 0.902, 19.799], [8.649, 7.182, 14.622], [3.124, 8.084, 15.887], [1.298, 8.538, 14.281], [1.615, 2.031, 14.232], [4.574, 6.974, 12.658], [7.299, 0.03, 15.382], [5.14, 7.885, 14.798], [0.161, 7.285, 15.935], [2.306, 8.307, 12.375], [1.12, 5.382, 15.409]]}, "notes_on_the_results": {"known_limit": "Where our DFT code holds a lanthanide's 4f shell in the core, it uses pslibrary's PAW files with an added f projector. That projector was set by agreement with VASP, so a repeat in VASP isn't wholly independent. "}, "run_times": ["melt and quench of 2 cells with the learned potential PET-MAD, 64 runs (164 atoms): 2,499 to 4,549 s each on 4 vCPUs (AMD EPYC, Intel Xeon).", "r²SCAN relaxation in our DFT code, 127 runs (164 atoms): 147 to 1,082 s each on 16 vCPUs (AMD EPYC, Intel Xeon).", "HSE06 single point in our DFT code, 4 runs (164 atoms): 562 to 1,181 s each on 16 vCPUs (AMD EPYC, Intel Xeon)."]}